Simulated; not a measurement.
{"formula": "MgHf", "space_group": "P4/nmm", "property": "orbital make-up of the electronic states", "method": {"name": "r²SCAN, with Löwdin's projections of the states", "program": "our DFT code", "known_error": "In our tests on 61 crystals, our DFT code and VASP agreed within 0.05 eV on a centre and 1 point on a share nine times in ten, but another choice of orbitals often changes a share by 10 to 60% of itself, and typically moves a centre by 0.1 eV, or by 0.3 for an early metal's d and 0.7 for a metal's p."}, "notes": ["Our DFT code projects the states on free atoms' orbitals, made orthogonal by Löwdin's method, and our own script averages over energy, so counts and shares are approximate.", "A shell's centre is the mean energy of the middle 80% of its filled states, over all its element's atoms, and its marks are the means around their 10% and 90% points. Its count includes its share of the bonds, so a formally empty shell has one too.", "Energies are from the Fermi level, and states are counted down to −17 eV. A shell may have gaps between its marks, so its centre is a mean and needn't be a level. Weight in a distant band can pull a mark far out, and the centre too.", "Densities of states are of both spins, and are converged to about 5%, except beside narrow peaks and in dips. Those at the Fermi level are averaged over about 0.1 eV, so beside a steep edge they take in its tail.", "The rest of the states lies in shells that aren't named, such as most elements' outer s, or in no orbital, as between the atoms. Most metals' empty p shells aren't projected on, so their neighbours' counts and shares take in part of that weight.", "These states are calculated without spin–orbit coupling, which would split Hf 5d."], "values": {"filled_shells": {"Hf 5d": {"electrons_per_atom": 3.2, "centre_eV": -1.71, "lower_mark_eV": -3.3, "upper_mark_eV": -0.5}}, "states_at_the_fermi_level_per_eV_per_atom": 0.38, "mean_states_per_eV_per_atom_in_ranges_from_the_fermi_level": {"−1.5 to 0 eV": 0.7, "−0.3 to 0 eV": 0.4, "0 to 0.3 eV": 0.44, "0 to 1.5 eV": 0.73}, "shares_at_the_fermi_level_percent": {"Hf 5d": 67, "the rest": 33}, "states_at_the_fermi_level_per_eV_per_atom_of_its_element": {"Hf 5d": 0.5}}, "structure": {"origin_choice": 2, "cell": {"a": 3.056, "c": 9.624}, "sites": [["Mg", "2c", 0.25, 0.25, 0.1263], ["Hf", "2c", 0.25, 0.25, 0.6114]], "relaxed_in": "r²SCAN", "starting_structure": "a calculated one from the Alexandria database"}, "ground_state": {"method": "r²SCAN", "program": "our DFT code", "energy_above_hull_meV_per_atom": 0, "magnetic_order": "none"}, "notes_on_the_results": {"notes": ["Within 1.5 eV of the Fermi level the density of states, per eV and atom and averaged over about 0.1 eV, is highest (1.05) at −0.90 eV. It stays above half of that from −2.98 to −0.28 eV, which reaches beyond those 1.5 eV. Within 1.5 eV of the Fermi level it is lowest (0.37) at +0.05 eV."]}, "run_times": {"this_property": ["Our DFT code, r²SCAN single point with density of states (4 atoms, 576 k-points, 3,087-point k-mesh for the density of states): 21 s on 4 vCPUs (AMD EPYC)."]}}